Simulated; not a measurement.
{"formula": "Mg2PN3", "space_group": "Cmc2_1", "property": "point defect", "of": {"defect": "interstitial H"}, "method": {"name": "HSE06 supercell at one k-point, with the atoms held where r²SCAN left them after a search in PBEsol, and corrected for its size", "program": "VASP 6.6.1, with our DFT code for the band gap and the permittivities, and pydefect 0.10.1 for the correction", "known_error": "Hydrogen's levels were 0.09 eV from measured ones on average in eight semiconductors, though in wide gaps it came out deep where a shallow state is also seen."}, "notes": ["Charges from +1 to −1 were calculated, in a supercell of 72 atoms whose images lie 9.7 Å apart. There, at one mean-value k-point, away from Γ, VASP relaxed twelve defect structures with PBEsol, and then, with r²SCAN, the best at each charge that the defect held. A relaxation stops, often at its first step in the second functional, once it is predicted to gain under 4 meV more in the first or 8 meV in the second, and that gain is counted. One that runs out of steps may have up to 50 meV left. The size correction (after Kumagai and Oba) uses a static permittivity of 7.4 to 12.8 by axis.", "Only its likeliest places were calculated, so a lower one may have been missed. Only the nearest neighbours are listed, so longer bonds may be left out.", "The remaining notes are on the crystal's structure and ground state.", "The gap in r²SCAN is typically 20 to 30% too narrow, by our tests."], "caution": "Some of these results are doubtful; see the notes after them.", "structure": {"cell": {"a": 9.723, "b": 5.653, "c": 4.708}, "sites": [["Mg", "8b", 0.1633, 0.1662, 0], ["P", "4a", 0, 0.338, 0.478], ["N", "4a", 0, 0.3901, 0.1236], ["N", "8b", 0.1405, 0.1968, 0.5498]], "relaxed_in": "r²SCAN", "starting_structure": "a calculated one from the Materials Project"}, "values": {"host_band_gap_eV": 5.06, "stable_charges": [1, -1], "transition_levels": [{"charges": "+1/-1", "above_valence_band_eV": 2.88, "below_conduction_band_eV": 2.18}]}, "ground_state": {"method": "r²SCAN", "program": "our DFT code", "energy_above_hull_meV_per_atom": 0, "magnetic_order": "none"}, "notes_on_the_results": {"notes": ["VASP then ran HSE06 on three of the defect's structures and on the perfect cell, with the atoms held. Those are the states that were stable in r²SCAN or might become so, and the hybrid hasn't tested any other charge. The valence-band top is the perfect cell's highest level, moved by r²SCAN's step from its k-point to the true top, and the gap of 5.1 eV is HSE06's by our DFT code.", "As the Fermi level rises through the gap, the defect's charge goes from +1 to −1. (+1/−1) lies 2.88 eV above the valence-band top and 2.18 eV below the conduction-band bottom. It takes more than one electron at once (negative U), and there the charge 0 lies 0.93 eV higher.", "Counting from the valence-band top, the study from r²SCAN's energies, in the same gap, has (+1/−1) at 2.86 eV.", "At a charge of +1, it has 1 N at 1.04 Å. At a charge of −1, it has 3 Mg at 1.83 to 1.93 Å.", "HSE06 often makes so wide a gap too narrow, by a few tenths of an eV or, in the widest, by over 2 eV, so levels may lie further from one edge or both than is given, and one just inside the true gap may be missed."]}, "run_times": {"this_property": ["Our DFT code, r²SCAN single point (12 atoms, 72 k-points): 4 s on 4 vCPUs (AMD EPYC).", "Our DFT code, HSE06 single point with band energies (12 atoms, 48 k-points, bands at 5 k-points): 20 s on 16 vCPUs (AMD EPYC).", "Our DFT code, r²SCAN single point with band energies (12 atoms, 126 k-points, bands at 4 k-points): 8 s on 4 vCPUs (AMD EPYC).", "Our DFT code, r²SCAN DFPT Γ-point phonons, permittivity and Born charges with their ground state (12 atoms, 72 k-points, further k-points of its own for the field's response): 19 s on 16 vCPUs (Intel Xeon).", "pydefect, finite-size charge corrections, 14 runs: 2 to 3 s each on 4 vCPUs, summing to 30 s.", "Its runs, timed or not, include those on the perfect crystal, and the semilocal search for the defect's structures."]}}